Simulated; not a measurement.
{"formula": "BiO(IO3)", "space_group": "Pca2_1", "property": "the gap and the moments in a hybrid functional", "method": {"name": "a hybrid functional, starting from the crystal as relaxed in r²SCAN+rVV10", "program": "dft", "settings": {"hybrid": "r2SCANh"}, "run_in": "r²SCANh", "as_run": ["The DFT code calculated the crystal as relaxed in r²SCAN+rVV10, with no atom moved, in r²SCANh, which has 10% exact exchange at every range, with the rest of exchange and correlation from r²SCAN."], "in_general": "Bands and any moments are made self-consistent in the hybrid from the ground state's magnetic order, with atoms held and without spin–orbit coupling. The less a crystal screens, the more exact exchange it needs. In our tests against 125 nonmagnetic solids' measured gaps, HSE06 was mostly nearer where PBE0 gave under 5 eV, which averaged 0.5 too wide. PBE0 was nearer above. Beyond 6.5 eV both fell short. The DFT code gives the levels and the moments, and our own scripts find the band edges among them.", "caveats": ["Spin–orbit coupling, which is left out, may narrow this gap. In our tests on 266 insulators with bismuth, pooled over methods from PBE and r²SCAN to hybrids and G₀W₀, it took 0.45 eV off the gap in the median, and up to 1.7."]}, "notes": ["The DFT code calculated the crystal as relaxed in r²SCAN+rVV10, with no atom moved, in r²SCANh, which has 10% exact exchange at every range, with the rest of exchange and correlation from r²SCAN."], "structure": {"cell": {"a": 5.621, "b": 11.016, "c": 5.702}, "sites": [["Bi", "4a", 0.016, 0.1102, 0], ["I", "4a", 0.0021, 0.368, 0.4776], ["O", "4a", 0.1177, 0.2189, 0.3859], ["O", "4a", 0.1531, 0.7017, 0.227], ["O", "4a", 0.2398, 0.001, 0.7359], ["O", "4a", 0.2418, 0.4315, 0.1342]], "relaxed_in": "r²SCAN+rVV10", "starting_structure": "a measured one from the Crystallography Open Database"}, "values": {"band_gap_by_r²SCANh_in_eV": 3.48}, "notes_on_the_results": {"notes": ["Band gap (r²SCANh): 3.48 eV, indirect, from a point near k = (0.41, 0.49, 0) to the zone-boundary point k = (0, 0.5, 0). The least direct gap is 3.74 eV, at a point near k = (0.06, 0.5, 0). Spin–orbit coupling, which is left out, may narrow this gap. In our tests on 266 insulators with bismuth, pooled over methods from PBE and r²SCAN to hybrids and G₀W₀, it took 0.45 eV off the gap in the median, and up to 1.7. r²SCAN+rVV10's own gap is 2.77 eV, and its least direct gap is 3.02 eV. Here k is in the reciprocal axes of the conventional cell."]}, "run_times": {"this_calculation": ["r²SCANh single point with band energies (24 atoms, 24 k-points, bands at 7 k-points): 95 s on 16 vCPUs (Intel Xeon)."]}}